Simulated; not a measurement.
{"material": "amorphous SiO₂/largely crystalline HfO₂ with an oxide layer of 50% Eu and 50% La", "family": "dipole layers between amorphous silica and largely crystalline hafnia", "design": {"dopant": "La", "codopant": "Eu", "share": 50}, "added_cations_1e14_per_cm2": {"Eu": 3.63, "La": 3.63}, "method": "Learned potentials made this structure. NEP89 quenched the two films, and PET-MAD relaxed them, and then, with every mass set to 25 u, melted the middle of the stack at 5000 K, held it at 3200 K for 4.5 ps, cooled it to 1400 K in 9 ps and then to 100 K, and relaxed it. r²SCAN in VASP at 420 eV (PAW, Γ point, dipole correction) then relaxed it for up to 12 steps, towards 0.12 eV/Å. Atoms tagged 0 stayed where the potentials put them, and those tagged 2 moved as one body. A threshold shift is the vacuum step of a blank, which is the same stack with a layer of HfO₂, less this stack's. The learned potential is poor for open 4f shells, so it melted Y in place of Eu, and only the DFT relaxation tells the two apart. There Eu is trivalent, with its 4f electrons held in the core, so their levels are left out of the gap. Our DFT code has no PAW file of Eu, Gd or Yb with 4f in the core, so VASP calculated these cells. The undoped ones are our DFT code's.", "check_against_measurements": "This method missed its check: for six elements, differences between mean shifts were 0.32 V off, where 0.25 was allowed and predicting no change gives 0.44. That supports a large change's direction, and not its size. The other quantities are unchecked. No measured shift was compared for Eu.", "limits": "There is no silicon channel, gate metal or fixed charge, and the layer was put at the interface by hand. The potentials have no explicit long-range electrostatics. PET-MAD's energies favour large dipoles more than r²SCAN's do, so it probably exaggerates differences between layers. The slab's free faces can set its gap. The melt's height is fixed by an assumed volume for each oxide, which the added thickness mostly repeats.", "note": "This is one small glass. Its step scatters from glass to glass by 0.6 to 1.2 V, depending on the layer, so only the mean of many is a prediction. A state's shares are of its weight inside VASP's PAW spheres, and another division would give other shares.", "zero_of_the_shifts": "The blank only adds HfO₂ to HfO₂, which should shift nothing, yet its vacuum step lies 0.26 ± 0.05 V from that of the stack with no layer, for an unknown cause. So the zero of these shifts is unsure by about that much, and those from the blank were mostly more negative than the measured ones.", "threshold_shift_of_all_cells_V": {"mean": -0.536, "standard_error": 0.068, "cells": 127, "mean_from_the_stack_with_no_layer": -0.275}, "r2SCAN": {"vacuum_step_hafnia_less_silica_eV": -0.586, "slab_gap_eV": 4.399, "highest_filled_state_shares": {"O": 0.95, "Si": 0.0, "Hf": 0.05, "Eu": 0.0, "La": 0.0}, "lowest_empty_state_shares": {"O": 0.17, "Si": 0.0, "Hf": 0.78, "Eu": 0.01, "La": 0.04}, "threshold_shift_V": -0.585, "largest_force_left_eV_per_angstrom": 0.344, "dopants": {"Eu": {"effective_coordination_number": 5.48, "oxygen_bond_angstrom": 2.315, "share_of_its_oxygens_on_Si": 0.38, "share_of_its_oxygens_on_Hf": 0.76}, "La": {"effective_coordination_number": 5.21, "oxygen_bond_angstrom": 2.421, "share_of_its_oxygens_on_Si": 0.29, "share_of_its_oxygens_on_Hf": 0.71}}, "Si_O_Si_bridges": 43, "oxygens_on_one_Si": 10, "O_O_bonds": 0}, "structure_from_the_learned_potentials": {"cell_angstrom": [10.5, 10.5, 29.0], "elements": "O O O O O Si Si O O O O O O O Si O O Si O O O Si Si Si Si O O Si O O O Si O Si O O O O O O O Si O O O Si O Si O O Si Si O O Si O Si O O Si Si O O O Si O Si O O Si O Si Hf Hf Hf Hf Hf O O O O Hf O O Hf O Hf Hf Hf O O O O Hf O Hf O O O O O O O O O O O O O O O Hf Hf O Hf O Hf O O O Hf O Hf O O O O Hf O Hf O Hf Hf Hf O O O O O O O O O Hf Eu O O La Eu O O O La O Eu O La O O O La O Eu O", "tags": "11101111001111100001111010001011000001101101100001000001001011000110000121212121212221212211122211122221221121121221221211112211111121221221221111111111111111111111", "positions_angstrom": [[3.526, 8.696, 12.712], [2.455, 7.753, 10.308], [1.964, 4.399, 9.858], [6.349, 4.383, 5.576], [6.884, 9.116, 8.87], [3.26, 7.476, 11.67], [9.244, 2.451, 12.888], [2.542, 6.348, 12.576], [3.03, 7.819, 5.928], [0.044, 4.913, 8.307], [10.455, 0.467, 9.499], [8.074, 3.295, 12.161], [7.999, 0.605, 10.31], [6.487, 5.055, 11.532], [8.917, 10.136, 13.849], [4.617, 9.996, 6.097], [5.6, 1.878, 5.582], [1.66, 4.864, 8.363], [2.139, 3.711, 7.331], [10.116, 3.416, 13.811], [4.901, 7.168, 11.376], [6.578, 3.377, 11.532], [2.498, 9.061, 9.28], [7.954, 4.515, 5.84], [5.567, 5.933, 10.515], [3.749, 8.804, 8.277], [10.024, 2.492, 7.262], [2.183, 3.877, 5.71], [6.43, 2.896, 9.939], [4.959, 3.397, 7.656], [9.913, 9.87, 15.044], [9.424, 1.43, 10.235], [3.728, 3.622, 5.28], [8.817, 10.15, 5.977], [9.662, 0.844, 5.245], [1.021, 2.878, 5.114], [1.15, 9.013, 8.275], [4.35, 4.923, 10.199], [6.362, 6.529, 9.23], [2.187, 6.271, 7.768], [10.06, 1.74, 11.694], [3.274, 3.73, 10.53], [5.723, 0.973, 8.055], [9.582, 8.547, 9.923], [2.685, 10.336, 10.204], [6.803, 7.678, 8.127], [1.872, 5.429, 5.301], [10.202, 9.527, 8.759], [5.679, 7.827, 6.958], [5.572, 10.264, 11.017], [5.149, 3.364, 6.028], [10.038, 2.383, 5.634], [9.385, 9.998, 7.478], [8.171, 4.303, 7.456], [5.798, 0.552, 6.473], [3.946, 2.382, 9.738], [9.48, 3.697, 8.204], [8.848, 3.365, 5.094], [7.433, 8.667, 11.355], [4.233, 8.568, 6.763], [6.951, 9.867, 10.286], [9.198, 2.907, 9.581], [7.244, 10.468, 6.093], [8.555, 5.945, 5.324], [9.135, 7.288, 6.043], [2.863, 3.068, 11.902], [5.334, 2.38, 8.843], [8.223, 7.359, 7.402], [0.26, 7.228, 6.221], [1.817, 6.752, 6.256], [8.934, 8.699, 5.242], [9.087, 8.376, 11.489], [0.966, 1.277, 23.47], [4.461, 1.074, 19.73], [3.561, 3.028, 22.385], [9.779, 8.35, 19.484], [8.809, 6.527, 22.361], [0.966, 3.029, 19.177], [2.444, 4.776, 22.089], [4.615, 5.636, 15.189], [7.69, 4.778, 22.077], [2.375, 2.916, 17.46], [4.932, 3.032, 23.858], [7.374, 10.022, 23.895], [6.226, 1.276, 23.481], [6.207, 6.447, 20.049], [3.562, 6.529, 22.382], [5.093, 4.413, 16.619], [8.807, 10.027, 22.36], [2.118, 3.025, 23.906], [9.055, 3.062, 20.215], [3.524, 6.451, 20.293], [6.15, 0.096, 19.598], [6.226, 4.777, 23.478], [10.176, 3.027, 23.836], [0.97, 4.775, 23.471], [7.714, 8.256, 18.983], [6.227, 4.558, 18.37], [9.67, 1.168, 17.798], [4.971, 1.284, 21.899], [4.972, 8.278, 21.898], [7.375, 6.527, 23.892], [2.117, 6.528, 23.898], [0.972, 9.42, 19.055], [7.69, 8.277, 22.074], [10.218, 1.281, 21.88], [5.439, 8.002, 14.564], [4.087, 3.043, 20.275], [10.219, 8.281, 21.882], [5.584, 2.569, 12.474], [1.216, 1.848, 16.232], [6.228, 8.275, 23.476], [7.513, 6.21, 18.545], [7.374, 3.028, 23.894], [0.97, 8.278, 23.469], [4.887, 8.294, 18.501], [3.559, 10.03, 22.381], [4.93, 10.03, 23.853], [1.201, 6.804, 15.162], [2.116, 10.028, 23.902], [5.362, 8.714, 16.559], [6.686, 6.848, 16.762], [5.66, 9.2, 12.934], [9.858, 7.964, 17.477], [10.177, 6.528, 23.836], [4.93, 6.529, 23.858], [9.058, 6.43, 20.198], [4.742, 4.939, 19.781], [5.829, 0.042, 16.279], [0.082, 6.238, 16.731], [3.153, 1.246, 18.256], [10.408, 4.79, 19.676], [8.808, 3.028, 22.362], [10.053, 1.447, 19.681], [2.443, 1.28, 22.086], [10.219, 4.776, 21.884], [9.132, 10.135, 20.255], [2.446, 8.281, 22.088], [4.969, 4.782, 21.898], [3.634, 9.869, 20.322], [10.174, 10.033, 23.835], [7.69, 1.277, 22.083], [3.332, 8.548, 16.445], [6.054, 8.657, 20.026], [3.738, 1.034, 11.658], [0.987, 4.401, 16.752], [9.183, 4.998, 18.032], [7.067, 6.005, 14.63], [2.735, 8.095, 19.12], [0.933, 6.401, 18.932], [3.61, 4.609, 18.044], [6.731, 3.743, 15.526], [9.664, 3.016, 16.239], [9.364, 6.96, 12.172], [3.265, 7.233, 14.632], [4.753, 0.285, 13.554], [0.351, 5.614, 13.297], [9.598, 9.599, 12.44], [9.255, 5.651, 15.297], [4.12, 2.775, 16.122], [0.843, 10.134, 16.733], [8.586, 1.295, 13.854], [5.674, 1.716, 14.895], [7.422, 9.527, 13.886]]}, "structure_after_r2SCAN": {"cell_angstrom": [10.5, 10.5, 29.0], "elements": "O O O O O Si Si O O O O O O O Si O O Si O O O Si Si Si Si O O Si O O O Si O Si O O O O O O O Si O O O Si O Si O O Si Si O O Si O Si O O Si Si O O O Si O Si O O Si O Si Hf Hf Hf Hf Hf O O O O Hf O O Hf O Hf Hf Hf O O O O Hf O Hf O O O O O O O O O O O O O O O Hf Hf O Hf O Hf O O O Hf O Hf O O O O Hf O Hf O Hf Hf Hf O O O O O O O O O Hf Eu O O La Eu O O O La O Eu O La O O O La O Eu O", "tags": "11101111001111100001111010001011000001101101100001000001001011000110000121212121212221212211122211122221221121121221221211112211111121221221221111111111111111111111", "positions_angstrom": [[3.537, 8.608, 12.688], [2.457, 7.74, 10.266], [1.983, 4.401, 9.849], [6.349, 4.383, 5.576], [6.883, 9.12, 8.852], [3.292, 7.429, 11.597], [9.364, 2.497, 12.822], [2.626, 6.23, 12.432], [3.03, 7.819, 5.928], [0.044, 4.913, 8.307], [10.459, 0.473, 9.463], [8.132, 3.296, 12.14], [7.992, 0.608, 10.282], [6.504, 5.023, 11.519], [8.893, 10.195, 13.783], [4.617, 9.996, 6.097], [5.6, 1.878, 5.582], [1.66, 4.864, 8.363], [2.139, 3.711, 7.331], [10.298, 3.476, 13.641], [4.942, 7.172, 11.305], [6.632, 3.34, 11.494], [2.494, 9.068, 9.272], [7.954, 4.515, 5.84], [5.61, 5.917, 10.484], [3.749, 8.804, 8.277], [10.024, 2.492, 7.262], [2.183, 3.877, 5.71], [6.465, 2.911, 9.894], [4.959, 3.397, 7.656], [9.759, 9.672, 14.989], [9.422, 1.42, 10.198], [3.728, 3.622, 5.28], [8.817, 10.15, 5.977], [9.662, 0.844, 5.245], [1.021, 2.878, 5.114], [1.15, 9.013, 8.275], [4.387, 4.935, 10.124], [6.416, 6.507, 9.21], [2.187, 6.271, 7.768], [10.1, 1.708, 11.637], [3.31, 3.767, 10.522], [5.723, 0.973, 8.055], [9.578, 8.54, 9.913], [2.649, 10.332, 10.206], [6.803, 7.678, 8.127], [1.872, 5.429, 5.301], [10.202, 9.527, 8.759], [5.679, 7.827, 6.958], [5.537, 10.27, 10.968], [5.149, 3.364, 6.028], [10.038, 2.383, 5.634], [9.385, 9.998, 7.478], [8.171, 4.303, 7.456], [5.798, 0.552, 6.473], [3.956, 2.398, 9.743], [9.48, 3.697, 8.204], [8.848, 3.365, 5.094], [7.396, 8.671, 11.327], [4.233, 8.568, 6.763], [6.923, 9.887, 10.261], [9.196, 2.91, 9.576], [7.244, 10.468, 6.093], [8.555, 5.945, 5.324], [9.135, 7.288, 6.043], [2.936, 3.174, 11.93], [5.334, 2.38, 8.844], [8.223, 7.359, 7.402], [0.26, 7.228, 6.221], [1.817, 6.752, 6.256], [8.934, 8.699, 5.242], [9.04, 8.375, 11.46], [1.121, 1.144, 23.185], [4.645, 0.942, 19.477], [3.715, 2.894, 22.1], [9.947, 8.232, 19.265], [8.963, 6.394, 22.077], [1.13, 2.878, 18.891], [2.599, 4.643, 21.804], [4.923, 5.388, 14.939], [7.844, 4.645, 21.792], [2.591, 2.766, 17.178], [5.086, 2.898, 23.573], [7.528, 9.888, 23.61], [6.38, 1.142, 23.196], [6.401, 6.298, 19.836], [3.716, 6.396, 22.097], [5.371, 4.194, 16.413], [8.961, 9.894, 22.076], [2.272, 2.892, 23.621], [9.259, 2.908, 19.951], [3.697, 6.3, 20.026], [6.325, -0.068, 19.433], [6.38, 4.644, 23.193], [10.33, 2.894, 23.552], [1.125, 4.641, 23.187], [7.931, 8.083, 18.723], [6.441, 4.376, 18.179], [9.807, 1.041, 17.564], [5.125, 1.15, 21.614], [5.126, 8.144, 21.613], [7.529, 6.394, 23.608], [2.271, 6.394, 23.614], [1.078, 9.403, 18.832], [7.845, 8.143, 21.789], [10.372, 1.147, 21.595], [5.691, 7.868, 14.38], [4.241, 2.914, 20.003], [10.373, 8.148, 21.597], [5.674, 2.47, 12.409], [1.387, 1.709, 15.986], [6.382, 8.141, 23.192], [7.702, 6.023, 18.36], [7.528, 2.895, 23.61], [1.124, 8.145, 23.184], [5.148, 8.137, 18.362], [3.714, 9.897, 22.096], [5.084, 9.897, 23.568], [1.346, 6.766, 15.027], [2.27, 9.894, 23.617], [5.613, 8.474, 16.451], [6.865, 6.663, 16.591], [5.628, 9.162, 12.84], [10.103, 7.862, 17.279], [10.331, 6.395, 23.551], [5.085, 6.396, 23.573], [9.236, 6.275, 19.942], [4.912, 4.803, 19.524], [6.054, -0.201, 16.259], [0.284, 6.116, 16.589], [3.319, 1.117, 18.017], [10.599, 4.609, 19.451], [8.962, 2.895, 22.077], [10.254, 1.272, 19.43], [2.597, 1.146, 21.802], [10.373, 4.642, 21.599], [9.259, 9.999, 20.002], [2.6, 8.148, 21.803], [5.123, 4.649, 21.614], [3.738, 9.802, 20.061], [10.329, 9.9, 23.55], [7.844, 1.143, 21.798], [3.57, 8.29, 16.37], [6.344, 8.51, 19.842], [3.666, 1.055, 11.743], [1.206, 4.291, 16.521], [9.38, 4.841, 17.804], [7.252, 5.82, 14.374], [2.938, 8.004, 18.825], [1.1, 6.228, 18.693], [3.835, 4.466, 17.763], [7.049, 3.572, 15.392], [9.808, 2.937, 16.095], [9.251, 6.961, 12.17], [3.478, 6.98, 14.541], [4.69, 0.189, 13.551], [0.419, 5.665, 13.182], [9.543, 9.62, 12.38], [9.428, 5.6, 15.141], [4.387, 2.58, 15.937], [0.915, 10.005, 16.502], [8.832, 1.383, 13.904], [6.063, 1.429, 14.77], [7.282, 9.967, 13.707]]}, "run_times": ["melt and quench of 2 cells with the learned potential PET-MAD, 64 runs (164 atoms): 2,066 to 4,894 s each on 4 vCPUs (AMD EPYC, Intel Xeon).", "r²SCAN relaxation in VASP, 127 runs (164 atoms): 2,316 to 6,812 s each on 16 vCPUs (AMD EPYC, Intel Xeon).", "HSE06 single point in VASP, 4 runs (164 atoms): 1,960 to 2,099 s each on 16 vCPUs (AMD EPYC)."]}